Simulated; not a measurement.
{"formula": "YS", "space_group": "Fm-3m", "property": "the elastic constants, and the bulk, shear and Young's moduli", "method": {"name": "small strains, starting from the crystal as relaxed in BEEF-vdW", "program": "VASP 6.6.1", "run_in": "BEEF-vdW", "as_run": ["VASP strained the relaxed crystal, in BEEF-vdW."], "in_general": "The cell is strained slightly along each independent direction, its atoms are relaxed, and the elastic constants are read from the stresses, in the ground state's own method and magnetic order. The moduli are Hill's means for a dense polycrystal at 0 K. They say how a perfect crystal gives at first, and nothing of when it yields or breaks. Our DFT code, VASP or ABINIT gives the forces and stresses, and our own scripts fit the constants to them. Outside our DFT code they also relax the atoms, and they correct VASP's stress for its cutoff."}, "notes": ["VASP strained the relaxed crystal, in BEEF-vdW."], "caution": "Some of these results are doubtful; see the notes after them.", "values": {"bulk_modulus_in_GPa": 93, "shear_modulus_in_GPa": 42, "Young's_modulus_in_GPa": 110}, "structure": {"cell": {"a": 5.542}, "sites": [["Y", "4a", 0, 0, 0], ["S", "4b", 0.5, 0.5, 0.5]], "relaxed_in": "BEEF-vdW", "starting_structure": "a measured one from the Crystallography Open Database"}, "notes_on_the_results": {"notes": ["Elastic constants in GPa (atoms relaxed under strains of about 2%): C₁₁ = 227, C₁₂ = 25.7, C₄₄ = 21.5.", "A polycrystal, by Hill's mean: bulk modulus 92.8 GPa, shear modulus 42.3 GPa, Young's modulus 110 GPa, Poisson's ratio 0.30. The crystal is so anisotropic that the mean is only a rough guide, since Reuss's and Voigt's bounds put the shear modulus between 31.4 and 53.2 GPa."]}, "run_times": {"this_calculation": ["The learned potential PET-OMat, finite-difference Hessian to precondition DFT's relaxation, 2 runs (2 atoms): 1 s each on 4 vCPUs (AMD EPYC).", "VASP, BEEF-vdW relaxation in a fixed cell for the elastic constants, 2 runs (2 atoms, 21×21×21 k-mesh, 1 step): 1.8 to 2.5 min each on 16 vCPUs (AMD EPYC).", "Together these used 69 vCPU-minutes."]}}